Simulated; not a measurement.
{"formula": "Na2SrMnV2O8", "space_group": "P2_1/c", "property": "band gap and magnetic moments under pressure", "method": {"name": "r²SCAN+U (U = 1.7 eV on Mn and 1 eV on V), from cells of slightly less and more volume with the shape and atoms relaxed, at 0 K", "program": "dft", "known_error": "In our tests of r²SCAN on nine mostly stiff crystals without moments, the gap's dE/d ln V was on average 1.0 eV from the measured one and its dE/dP 7 meV per GPa, though a soft crystal's error per GPa can be many times that, and those tests say nothing of a magnet's slopes."}, "notes": ["The remaining notes are on the crystal's structure and ground state.", "In our tests on oxides of divalent Mn or Ni, the gap in r²SCAN with a U was mostly too narrow, by up to 1.8 eV.", "r²SCAN+U can choose the wrong magnetic order, or give one to a crystal that really has none."], "caution": "The crystal's structure or ground state is in some doubt; see the notes after the results.", "values": {"gap_slope_with_pressure_meV_per_GPa": -78.0, "gap_slope_with_log_volume_eV": 5.57, "least_direct_gap_slope_with_log_volume_eV": 5.47, "log_moment_slope_with_log_volume": -0.03, "hydrostatic_bulk_modulus_GPa": 71.4}, "structure": {"cell": {"a": 13.763, "b": 5.542, "c": 9.631, "beta": 90.06}, "sites": [["Na", "4e", 0.084, 0.0308, 0.3182], ["Na", "4e", 0.415, 0.5282, 0.1489], ["Sr", "4e", 0.2493, 0.567, 0.4582], ["Mn", "2a", 0, 0, 0], ["Mn", "2b", 0.5, 0, 0], ["V", "4e", 0.1363, 0.0215, 0.6467], ["V", "4e", 0.3632, 0.0387, 0.3159], ["O", "4e", 0.0733, 0.0155, 0.8011], ["O", "4e", 0.0852, 0.6853, 0.0352], ["O", "4e", 0.1244, 0.1888, 0.0823], ["O", "4e", 0.246, 0.0223, 0.3639], ["O", "4e", 0.2515, 0.5604, 0.1831], ["O", "4e", 0.3801, 0.0009, 0.1395], ["O", "4e", 0.4091, 0.1849, 0.8626], ["O", "4e", 0.4263, 0.6784, 0.9074]], "relaxed_in": "r²SCAN+U (U = 1.7 eV on Mn and 1 eV on V)", "starting_structure": "a measured one from the Crystallography Open Database"}, "ground_state": {"method": "r²SCAN+U", "program": "dft", "energy_above_hull_meV_per_atom": 0, "band_gap_eV": 2.37, "magnetic_order": "ferromagnetic", "kind_of_order_is_decided_in_this_method": false}, "notes_on_the_results": {"notes": ["With 2% less and more volume (steps of 0.02 in ln V), and the shape and atoms relaxed, in the same magnetic order, the pressure changes by +1.49 and −1.37 GPa, which is a bulk modulus of 71.4 GPa. Each 1% of volume changes a by 0.34%, b by 0.45% and c by 0.22%, and the angles too.", "The r²SCAN+U gap changes by −111 meV when squeezed and by +112 meV when stretched, so dE/d ln V is 5.57 eV and dE/dP is −78.0 meV per GPa.", "The least direct gap changes by −109 meV when squeezed and by +110 meV when stretched, so its dE/d ln V is 5.47 eV and its dE/dP is −76.6 meV per GPa.", "The integral of the spin density's size, which is 0.36 μB per atom, changes by +0.06% when squeezed and by −0.06% when stretched, so d ln m/d ln V is −0.03. The net moment doesn't change.", "The remaining notes are on the crystal's structure and ground state.", "The magnetic order is undecided, since the lowest states are too close to rank with confidence."]}, "run_times": {"this_property": ["r²SCAN+U relaxation in a fixed cell, 7 runs (56 atoms, 60 k-points, spin-polarised): from 89 s (4 steps) to 5.1 min (5 steps) on 16 vCPUs, summing to 25 min.", "r²SCAN+U single point with band energies, 3 runs (56 atoms, 60 k-points, spin-polarised): from 56 s (bands at 38 k-points) to 2.8 min (bands at 50 k-points) on 16 vCPUs, summing to 5.8 min.", "Together these used 8.2 vCPU-hours."]}}